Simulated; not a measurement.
{"formula": "Sr2CuTeO6", "space_group": "I4/m", "property": "refractive index and optical absorption", "method": {"name": "r²SCAN by independent particles, moved to HSE06's gap, without excitons, local fields, phonons or spin–orbit coupling", "program": "dft", "known_error": "We have no test on magnets, and in our tests on 54 other crystals with direct gaps over 1.2 eV, it missed the refractive index measured below the gap by 3% on average."}, "notes": ["The onsets share the error of HSE06's gap. In our tests on nine magnetic oxides of copper, HSE06's gap was always wider than the measured one, by 1.4 eV on average.", "The remaining notes are on the crystal's structure and ground state.", "r²SCAN can choose the wrong magnetic order, or give one to a crystal that really has none."], "caution": "Some of these results are doubtful; see the notes after them.", "structure": {"cell": {"a": 5.418, "c": 8.555}, "sites": [["Sr", "4d", 0, 0.5, 0.25], ["Cu", "2a", 0, 0, 0], ["Te", "2b", 0, 0, 0.5], ["O", "4e", 0, 0, 0.2759], ["O", "8h", 0.2013, 0.3035, 0]], "relaxed_in": "r²SCAN", "starting_structure": "a measured one from the Crystallography Open Database"}, "values": {"refractive_index_at_long_wavelengths": 1.96, "electronic_permittivity": 3.83, "refractive_index_at_589_nm": 2.01, "refractive_index_at_589_nm_by_polarisation": {"across c": 2.03, "along c": 1.97}, "birefringence_at_long_wavelengths": 0.057, "birefringence_at_589_nm": 0.069, "abbe_number": 25, "onset_of_direct_absorption_at_1_per_μm_eV": 3.68, "onset_above_band_gap_eV": 0.15, "onset_of_direct_absorption_at_10_per_μm_eV": 3.77, "direct_absorption_at_589_nm_per_μm": 0, "efficiency_of_an_ideal_solar_cell_0.5_μm_thick_by_direct_absorption_percent": 0.6}, "ground_state": {"method": "r²SCAN", "program": "dft", "energy_above_hull_meV_per_atom": 0, "magnetic_order": "antiferromagnetic"}, "notes_on_the_results": {"notes": ["Every transition is moved up by 2.37 eV, which makes the least direct gap 3.67 eV, as in HSE06. The band gap in HSE06 is 3.53 eV, and without phonons nothing is absorbed between the two.", "The transition across r²SCAN's least direct gap is weak: its Kane energy 2|p|²/m is 0.02 eV, as a mean over polarisations (0.04 across c and 0.00 along c). No transition at that point up to 3.0 eV higher has a mean Kane energy of 1 eV.", "The polarisations' onsets lie close together: their spread, from where one reaches 1 per μm to where all do, is 0.06 eV.", "Up to 11 eV, the mean ε₂, smoothed, has 5 peaks, of which the lowest in energy and the most prominent are 1.2 at 3.9 eV, 2.6 at 4.7 eV, 2.8 at 6.9 eV and 3.7 at 10.4 eV.", "The shift exceeds the gap that it corrects, so the strength of the absorption near the edge is uncertain. Where that absorption is strong, the index is uncertain too, even at long wavelengths. In a magnet one shift for all transitions is crude, and those within an ion's own shell, which colour many such crystals, are missing. If p, d or f levels of Te form a band edge, spin–orbit coupling mixes them, which can brighten a weak or forbidden transition, though not one that parity forbids.", "The order of its spins splits polarisations that the given structure makes alike, so the spread of the onsets is unsure, and the birefringence may owe something to that order.", "The remaining notes are on the crystal's structure and ground state.", "Without a U, the gap in r²SCAN of a compound with moments on an open d shell can be several times too narrow."]}, "run_times": {"this_property": ["HSE06 single point with band energies (20 atoms, 30 k-points, bands at 6 k-points, spin-polarised): 5.6 min on 16 vCPUs (AMD EPYC).", "r²SCAN single point with independent-particle optics, 2 runs (20 atoms, 216 k-points, spin-polarised): 81 s (1 k-point for the optics, 46 empty bands) and 11 min (77 empty bands) on 16 vCPUs.", "Together these used 4.8 vCPU-hours."]}}